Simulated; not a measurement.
{"formula": "Ca2AgAl", "space_group": "P2_1/m", "property": "electric field gradients and quadrupole couplings", "method": {"name": "r²SCAN", "program": "dft", "known_error": "In our tests on 74 crystals, 83 quadrupole couplings of various elements lay typically 10% from the measured ones, and within 25% four times in five, though small ones can be far off."}, "notes": ["The gradients are for atoms at rest. Vzz is the tensor's principal value of largest size. A coupling is the size of eQVzz/h, for the isotope's tabulated quadrupole moment Q (Stone, IAEA, INDC(NDS)-0833, 2021). A site's number counts its element's sites in the structure's order."], "caution": "Some of these results are doubtful; see the notes after them.", "structure": {"cell": {"a": 6.013, "b": 4.425, "c": 8.8, "beta": 107.61}, "sites": [["Ca", "2e", 0.2125, 0.25, 0.4257], ["Ca", "2e", 0.7185, 0.25, 0.9308], ["Ag", "2e", 0.1608, 0.25, 0.7812], ["Al", "2e", 0.651, 0.25, 0.2828]], "relaxed_in": "r²SCAN", "starting_structure": "a calculated one from the Alexandria database"}, "values": {"sites": {"Ca1": {"Vzz_1e21_V_per_m2": -0.55, "asymmetry": 0.24, "isotope": "43Ca", "quadrupole_coupling_size_MHz": 0.541, "highest_NQR_line_MHz": 0.115}, "Ca2": {"Vzz_1e21_V_per_m2": 1.03, "asymmetry": 0.52, "isotope": "43Ca", "quadrupole_coupling_size_MHz": 1.02, "highest_NQR_line_MHz": 0.212}, "Ag": {"Vzz_1e21_V_per_m2": -7.76, "asymmetry": 0.62}, "Al": {"Vzz_1e21_V_per_m2": -0.49, "asymmetry": 0.37, "Vzz_axis": "at 88° to its shortest bond (to Ag)", "isotope": "27Al", "quadrupole_coupling_size_MHz": 1.74, "highest_NQR_line_MHz": 0.509}}}, "ground_state": {"method": "r²SCAN", "program": "dft", "energy_above_hull_meV_per_atom": 60, "magnetic_order": "none"}, "notes_on_the_results": {"notes": ["At Al, a coarser mesh of k-points changes the gradient by 13%.", "By Löwdin's projections, Al's p orbital along the axis of Vzz holds 1.06 electrons, and the two across it 0.92 each on average. These counts move charge from anions to cations, so they compare only between sites with like neighbours, and to about 0.03 electron. In our tests an imbalance of under 0.2 electron followed the gradient poorly.", "At Ca1, Ca2 and Ag, a coarser mesh of k-points may change the gradient by up to a quarter, or by 0.04 × 10²¹ V/m² where it is small."]}, "run_times": {"this_property": ["r²SCAN single point with electric field gradients, 2 runs (8 atoms): 13 s (864 k-points) and 24 s (1,800 k-points) on 16 vCPUs (AMD EPYC).", "r²SCAN single point (8 atoms, 420 k-points): 11 s on 16 vCPUs (AMD EPYC).", "Together these used 13 vCPU-minutes."]}}